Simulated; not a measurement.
{"formula": "Nb3MoO8", "space_group": "Cm", "property": "altermagnetism and spin splitting", "method": {"name": "r²SCAN+U (U = 2.7 eV on Mo)", "program": "dft", "known_error": "Its classing of a given order agreed with a second analysis for all 137 antiferromagnets in our tests, so it is as sure as the calculated order and structure."}, "notes": ["These values belong to the calculated collinear order, which may well not be the real one, and another order would have others.", "The remaining notes are on the crystal's structure and ground state.", "r²SCAN+U can choose the wrong magnetic order, or give one to a crystal that really has none."], "caution": "The crystal's structure or ground state is in some doubt; see the notes after the results.", "values": {"is_altermagnet": false, "largest_spin_moment_within_a_sphere_μB": 1.6}, "structure": {"cell": {"a": 12.443, "b": 4.058, "c": 6.793, "beta": 106.79}, "sites": [["Nb", "2a", 0, 0, 0], ["Nb", "2a", 0.1078, 0, 0.5848], ["Nb", "2a", 0.3168, 0, 0.0087], ["Mo", "2a", 0.4153, 0, 0.5948], ["O", "2a", 0.0632, 0, 0.2809], ["O", "2a", 0.1483, 0, 0.9224], ["O", "2a", 0.2627, 0, 0.6588], ["O", "2a", 0.3521, 0, 0.2836], ["O", "2a", 0.4751, 0, 0.9359], ["O", "2a", 0.5814, 0, 0.5797], ["O", "2a", 0.8274, 0, 0.9668], ["O", "2a", 0.9508, 0, 0.6474]], "relaxed_in": "r²SCAN+U (U = 2.7 eV on Mo)", "starting_structure": "a calculated one from the Alexandria database"}, "ground_state": {"method": "r²SCAN+U", "program": "dft", "energy_above_hull_meV_per_atom": 109, "magnetic_order": "antiferromagnetic"}, "notes_on_the_results": {"notes": ["In the calculated order, spins are parallel out to 4.06 Å, and opposed in all of the Mo–Mo pairs at 6.54 Å and in none at 6.79 Å. The real crystal's pattern can be another.", "It isn't an altermagnet, since a translation takes one spin's atoms to the other's, which makes the two spins' bands the same at every k-point. None of the orders that were searched is one.", "The remaining notes are on the crystal's structure and ground state.", "The lowest calculated mixture of competing phases rests on the fitted energy of Mo, with which that metal's compounds are usually off by 0.1 eV for each of its atoms, and seldom by over 0.3. Alloys and other metal-rich compounds of Mo are left out in r²SCAN+U, and one of them might lower the mixture.", "The crystal comes out as a metal with its U, which suits insulators: a U favours moments, and an order of charges or orbitals that would open a gap can be missed."]}}